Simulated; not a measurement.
{"formula": "C12H13NO4", "space_group": "P-1", "property": "band gap under pressure", "method": {"name": "r²SCAN+rVV10, from cells of slightly less and more volume with the shape and atoms relaxed, at 0 K", "program": "dft", "known_error": "In our tests of r²SCAN on nine mostly stiff crystals without moments, the gap's dE/d ln V was on average 1.0 eV from the measured one and its dE/dP 7 meV per GPa, though a soft crystal's error per GPa can be many times that."}, "notes": ["Its molecules, chains or layers are only weakly bound to one another, so the modulus, and any slope per GPa, is rough.", "The remaining notes are on the crystal's structure and ground state.", "In a crystal of molecules, the gap in r²SCAN+rVV10 was typically 35 to 45% narrower than by G₀W₀ in our tests."], "caution": "Some of these results are doubtful; see the notes after them.", "structure": {"cell": {"a": 4.931, "b": 9.747, "c": 11.642, "alpha": 83.17, "beta": 75.67, "gamma": 92}, "sites": [["C", "2i", 0.0158, 0.0725, 0.1783], ["C", "2i", 0.0446, 0.0578, 0.7517], ["C", "2i", 0.0751, 0.916, 0.3466], ["C", "2i", 0.1537, 0.7259, 0.4912], ["C", "2i", 0.1358, 0.5441, 0.6449], ["C", "2i", 0.1917, 0.1721, 0.2031], ["C", "2i", 0.1856, 0.6372, 1.0102], ["C", "2i", 0.2118, 0.166, 0.782], ["C", "2i", 0.2543, 1.0166, 0.3703], ["C", "2i", 0.3127, 0.1433, 0.2989], ["C", "2i", 0.3748, 0.1533, 0.8592], ["C", "2i", 0.4803, 0.7229, 0.1195], ["H", "2i", -0.0238, 0.4672, 0.6992], ["H", "2i", 0.0745, 0.6797, 0.9458], ["H", "2i", 0.0735, 0.9074, 0.8978], ["H", "2i", 0.0369, 0.5831, 0.0893], ["H", "2i", 0.2069, 0.2445, 0.5581], ["H", "2i", 0.2391, 0.2721, 0.1484], ["H", "2i", 0.2037, 0.2703, 0.7388], ["H", "2i", 0.208, 0.6113, 0.7013], ["H", "2i", 0.3144, 0.4954, 0.594], ["H", "2i", 0.3443, 0.9956, 0.4457], ["H", "2i", 0.3365, 0.5665, 0.9697], ["H", "2i", 0.4097, 0.0549, 0.9056], ["H", "2i", 0.4488, 0.2207, 0.3201], ["O", "2i", -0.0033, 0.6217, 0.5664], ["O", "2i", 0.3263, 0.754, 0.0401], ["O", "2i", 0.3992, 0.7555, 0.487], ["O", "2i", 0.4919, 0.6043, 0.1649], ["N", "2i", 0.0012, 0.2101, 0.5783]], "relaxed_in": "r²SCAN+rVV10", "starting_structure": "a measured one from the Crystallography Open Database"}, "values": {"gap_slope_with_pressure_meV_per_GPa": -75.2, "gap_slope_with_log_volume_eV": 0.77, "least_direct_gap_slope_with_log_volume_eV": 0.53, "hydrostatic_bulk_modulus_GPa": 10.3}, "ground_state": {"method": "r²SCAN+rVV10", "program": "dft", "energy_above_hull_meV_per_atom": 201, "band_gap_eV": 2.42, "magnetic_order": "none"}, "notes_on_the_results": {"notes": ["With 2% less and more volume (steps of 0.02 in ln V), and the shape and atoms relaxed, the pressure changes by +0.22 and −0.19 GPa, which is a bulk modulus of 10.3 GPa. Each 1% of volume changes a by 0.01%, b by 0.50% and c by 0.31%, and the angles too.", "The r²SCAN+rVV10 gap changes by −13 meV when squeezed and by +18 meV when stretched, so dE/d ln V is 0.77 eV and dE/dP is −75.2 meV per GPa.", "The least direct gap changes by −10 meV when squeezed and by +12 meV when stretched, so its dE/d ln V is 0.53 eV and its dE/dP is −51.5 meV per GPa.", "A slope of under 1 eV in the volume is within the method's error, so even its sign is unsure.", "The remaining notes are on the crystal's structure and ground state.", "The crystal's relaxation moved far from the starting structure.", "Its volume ends 11% smaller and its cell's b ends 6% shorter than in the measured structure from which it began. The calculation leaves out thermal and zero-point expansion."]}, "run_times": {"this_property": ["r²SCAN+rVV10 relaxation in a fixed cell, 11 runs (60 atoms, 84 k-points): from 13 s (1 step) to 2.2 min (10 steps) on 16 vCPUs, summing to 12 min.", "r²SCAN+rVV10 single point with band energies, 3 runs (60 atoms, 20 k-points, bands at 35 k-points): 15 to 28 s each on 16 vCPUs (Intel Xeon), summing to 61 s.", "Together these used 3.5 vCPU-hours."]}}